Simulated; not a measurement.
{"fragment": "Ti(N(CH3)2)3Cp", "formula": "TiC11H23N3", "abbreviations": {"Cp": "cyclopentadienyl, C5H5"}, "face": "C54-TiSi₂(111)", "about": "Part of a network of reactions for the thermal atomic layer deposition of TiSi2 on itself. The slab was cut from the crystal at rev-vdW-DF2's lattice (a = 4.805, b = 8.267, c = 8.541 Å), and is 6.9 Å thick, with its lowest 42% of atoms held and Si outermost. In rev-vdW-DF2 it had the lowest surface energy of 26 endings of 9 low-index faces that aren't polar, each in its smallest cell, at chemical potentials midway between those of the film's equilibria with its two neighbouring solids. In rev-vdW-DF2's tests of this slab with Cl, CO and an adatom, a finer k-mesh than the energies' moved an energy of adsorption by up to 0.01 eV (1.1%), a wider cell (where the site was the same) by 0.006 eV (0.5%), and more held layers by 0.04 eV (3.5%), where the percentages are of those energies' mean size. The film is taken to be this form of the crystal, though it may grow in another, or be amorphous.", "method": "Plane-wave PAW DFT. rev-vdW-DF2 made the structures and vibrations, from starts that learned potentials proposed, and r²SCAN+rVV10, optB88-vdW and RPBE are single points on those structures. optB88-vdW is close kin to rev-vdW-DF2, so their agreement shows little, and RPBE has no dispersion, so it binds large fragments too weakly. A star marks what is adsorbed. Each fragment is alone in its cell on a clean face, where a film that grows is crowded and rough. Energies are electronic, with no zero-point energy unless they say so. The slab is Ti32Si64, with its lowest 40 atoms held, in a cell of 1.82 nm² by 27.5 Å, with a dipole correction. Its k-mesh is 2×2 shifted for structures and 2×2 shifted for energies, which are extrapolated from a Gaussian smearing of 0.2 eV. Each energy had a search for lower electronic states. rev-vdW-DF2's also tested for a magnet, and the other methods have spin only where it found one. Free molecules and solids were relaxed in rev-vdW-DF2 too, in cells and meshes of their own, and each method has one cutoff for them and the slab. Atoms count as bonded within 1.22 times the sum of their covalent radii plus 0.1 Å, and hollows of different stacking aren't told apart. Wavenumbers are with the slab held still, so by the reduced mass the stretch of a bond to one of its atoms is too low, by up to about half where that atom is much the lighter.", "search": "The learned potential PET-MAD relaxed 112 starts, which were made by bringing the free molecule down onto the face, so a form that lies behind a barrier isn't among them. It then tried 96 changes to the lowest. Another learned potential relaxed 144 more starts. DFT relaxed 4 of the proposed structures. Its metal stayed off the slab. ", "known_errors": ["Against 9 binding energies of H, O and small molecules on Ru, Rh and Ir, derived from measurements, the mean absolute error was 0.33 eV (29% of the mean size) in rev-vdW-DF2, 0.49 (43%) in r²SCAN+rVV10, 0.33 (29%) in optB88-vdW and 0.29 (25%) in RPBE. In rev-vdW-DF2, all of them were too strong. RPBE's error is mostly that of NH₃ and two alkanes, which it binds too weakly or not at all. In rev-vdW-DF2, 7 differences between them of over 0.2 eV (0.61 on average) were 25% off, and 100% had the right sign. So rev-vdW-DF2 missed our pass mark (0.2 eV and 25%, with differences under 50% off and 85% right in sign). Trends between faces are barely tested. No measured case had a halogen, a precursor or a large ligand, or was on Mo or a compound.", "In all 26 whole reactions that were checked against tabulated enthalpies (of metal halides, carbonyls and RuO₄), all four methods put the way from the gaseous precursor to the film too far uphill, by a mean 1.6 to 1.9 eV a molecule (47% to 57% of the mean size). Their spread doesn't show this error, and how it's shared among the steps is unknown.", "A random 75 early fragments were searched again, about three times as hard and from another seed. In rev-vdW-DF2 that found a state over 0.1 eV lower (3% of a mean formation energy) in 6 of them, by at most 0.8 eV. The larger ones among them had had about 50 to 65 starts on PET-MAD, where later ones have 112."], "adsorption_energy_eV": {"reaction": "Ti(N(CH3)2)3Cp(g) → Ti(N(CH3)2)3(Cp)*", "rev-vdW-DF2": -1.24, "r²SCAN+rVV10": -1.36, "optB88-vdW": -1.38, "RPBE": 0.48, "range": "1.86 eV, 167% of their mean size (0.14 eV without RPBE)", "signs": "differ, but only by RPBE's"}, "formation_energy_eV": {"reaction": "Ti(solid) + 11 CH4(g) + 3 NH3(g) → Ti(N(CH3)2)3(Cp)* + 15 H2(g)", "rev-vdW-DF2": 8.13, "r²SCAN+rVV10": 9.31, "optB88-vdW": 7.67, "RPBE": 12.31, "range": "4.64 eV, 50% of their mean size (1.64 eV without RPBE)", "signs": "agree"}, "desorption": {"about": "Whole, by detailed balance with an ideal gas, assuming that every collision sticks with no barrier, on 15 sites a nm². It may react sooner. The adsorbate's atoms vibrate harmonically on a rigid slab, with imaginary modes and those under 50 cm⁻¹ raised to that, which understates the entropy of what is loosely bound.", "°C": [200, 300, 400], "rev-vdW-DF2_zero_point_change_on_adsorbing_eV": 0.09, "free_energy_of_adsorption_at_10_Pa_eV": {"rev-vdW-DF2": [0.43, 0.76, 1.08], "r²SCAN+rVV10": [0.31, 0.64, 0.96], "optB88-vdW": [0.29, 0.61, 0.94]}, "log10_rate_constant_per_s": {"rev-vdW-DF2": [8.3, 10.3, 11.7], "r²SCAN+rVV10": [7.0, 9.3, 10.8], "optB88-vdW": [6.8, 9.1, 10.7], "range": [1.5, 1.2, 1.0]}, "unbound_at_this_structure_or_too_weakly_bound_for_a_rate_in": ["RPBE"]}, "in_rev-vdW-DF2": {"bonded": "N to 1 Si", "bonds_to_the_slab_Å": {"N6–Si(s)": [1.99]}, "own_bonds_Å": {"Ti1–N6": 2.22, "C2–N6": 1.49, "N6–C7": 1.49, "Ti1–N15": 1.94, "C11–N15": 1.45, "N15–C16": 1.45, "Ti1–N24": 1.9, "C20–N24": 1.45, "N24–C25": 1.47, "Ti1–C29": 2.36, "Ti1–C31": 2.37, "C29–C31": 1.42, "Ti1–C33": 2.41, "C31–C33": 1.42, "Ti1–C35": 2.4, "C33–C35": 1.41, "Ti1–C37": 2.37, "C29–C37": 1.42, "C35–C37": 1.42}, "bader_charge_e": -0.09, "bader_charges_e": {"Ti1": 1.87, "C2": 0.27, "N6": -1.3, "C7": 0.26, "C11": 0.34, "N15": -1.09, "C16": 0.34, "C20": 0.34, "N24": -1.08, "C25": 0.29, "C29": -0.12, "C31": -0.13, "C33": -0.13, "C35": -0.14, "C37": -0.16}, "work_function_eV": {"clean": 4.68, "with_it": 3.38}, "largest_move_of_a_slab_atom_Å": 0.36, "wavenumbers_cm-1": "33 41 48 57 64 65 84 99 119 123 139 160 175 186 194 211 212 224 229 245 253 257 272 279 285 295 313 344 360 373 386 407 422 488 550 569 595 601 791 807 808 832 835 855 893 896 916 944 990 1009 1021 1027 1033 1045 1056 1058 1062 1066 1078 1090 1107 1121 1124 1129 1131 1180 1225 1231 1252 1363 1370 1375 1377 1383 1399 1400 1407 1408 1418 1419 1421 1423 1428 1433 1433 1437 1439 1443 1448 1453 1457 2841 2855 2862 2877 2888 2895 2900 2901 2904 2925 2956 2965 2996 3013 3017 3037 3050 3051 3104 3114 3129 3138 3149", "poses_and_their_eV_above_it_on_the_structures_mesh": [["N to 1 Si", 0.0], ["N to 1 Si", 0.02], ["N to 1 Si", 0.05]], "structure_Å": "Ti1 0.00 0.00 3.63; C2 1.51 -2.44 2.45; H3 1.54 -3.33 1.79; H4 1.52 -2.80 3.49; H5 2.40 -1.84 2.25; N6 0.26 -1.66 2.18; C7 -0.87 -2.61 2.38; H8 -0.67 -3.56 1.85; H9 -1.02 -2.82 3.45; H10 -1.80 -2.20 1.96; C11 -1.78 -0.52 6.02; H12 -1.43 -0.11 6.99; H13 -2.38 0.25 5.53; H14 -2.43 -1.38 6.25; N15 -0.65 -0.92 5.20; C16 0.18 -1.87 5.92; H17 1.08 -2.14 5.36; H18 0.50 -1.46 6.90; H19 -0.38 -2.80 6.13; C20 -1.84 2.45 2.91; H21 -0.96 3.11 2.95; H22 -2.30 2.57 1.91; H23 -2.58 2.80 3.65; N24 -1.50 1.07 3.15; C25 -2.70 0.23 2.97; H26 -3.02 0.23 1.92; H27 -2.52 -0.80 3.29; H28 -3.53 0.63 3.58; C29 1.55 1.00 5.11; H30 1.43 0.84 6.18; C31 0.96 2.04 4.35; H32 0.31 2.82 4.75; C33 1.35 1.89 2.99; H34 1.07 2.52 2.15; C35 2.17 0.74 2.91; H36 2.62 0.36 2.00; C37 2.29 0.19 4.21; H38 2.85 -0.71 4.47; Si(s) 0.34 -1.06 0.29"}, "run_times": ["a search for a fragment's poses with the learned potential PET-MAD (134 atoms): 1,696 s on 16 vCPUs (AMD EPYC).", "relaxations with a learned potential, and not DFT (134 atoms): 54 s on one shared H100.", "rev-vdW-DF2 relaxation of a slab, 5 runs (96 to 134 atoms): 48 to 790 s each on 16 vCPUs (AMD EPYC).", "rev-vdW-DF2 single point on a slab, with a search for lower electronic states, 3 runs (96 to 134 atoms): 40 to 387 s each on 16 vCPUs (AMD EPYC).", "r²SCAN+rVV10 single point on a slab, with a search for lower electronic states, 2 runs (96 to 134 atoms): 135 to 205 s each on 16 vCPUs (AMD EPYC).", "optB88-vdW single point on a slab, with a search for lower electronic states, 2 runs (96 to 134 atoms): 47 to 49 s each on 16 vCPUs (AMD EPYC).", "RPBE single point on a slab, with a search for lower electronic states, 2 runs (96 to 134 atoms): 27 to 50 s each on 16 vCPUs (AMD EPYC).", "rev-vdW-DF2 force constants of an adsorbate by finite differences in the DFT code, 7 runs (134 atoms): 1,027 to 1,500 s each on 16 vCPUs (AMD EPYC)."]}